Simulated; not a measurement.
{"formula": "Y2Mn2Cu15", "space_group": "R-3m", "property": "magnetic ground state among collinear orders", "method": {"name": "r²SCAN", "program": "dft", "known_error": "On metals of V to Ni other than oxides and halides in our tests, it told rightly whether a magnet has a net moment or is an antiferromagnet in 82 of 96, made strong magnets' net moments 14% too large on average, and gave moments to 13 of 22 that have no magnetic order. Its competing phases and elements may have used any of our builds. Put on one zero, their energies agreed within 0.13 meV per atom in nine of ten, but about one magnetic run in fifty ended in another state."}, "notes": ["The moments are spins alone, and a site's is that within a sphere whose radius is about 0.4 of its atom's shortest bond.", "Plain r²SCAN's moments in the antiferromagnetic metals that we tested were about right where the measured ones are large, but 1 to 2 μB too high where those are about 2 μB or less. Plain r²SCAN also gives moments, small or large, to many metals that have no magnetic order."], "caution": "Some of these results are doubtful; see the notes after them.", "values": {"magnetic_order": "antiferromagnetic", "kind_of_order_is_decided_in_this_method": true, "net_moment_μB_per_formula_unit": 0.0, "site_moments_μB": {"Y": [0.06, -0.06], "Mn": [3.73, -3.73]}, "list_of_orders": [{"order": "the ground state's order (spins opposed in all of the Mn–Mn pairs at 2.56 Å and all at 5.16 Å)", "energy_meV_per_magnetic_atom": -140}, {"order": "spins opposed in all of the Mn–Mn pairs at 2.56 Å and 2/3 at 5.16 Å", "energy_meV_per_magnetic_atom": -101}, {"order": "spins opposed in all of the Mn–Mn pairs at 2.56 Å and 1/3 at 5.16 Å", "energy_meV_per_magnetic_atom": -74}, {"order": "spins opposed in all of the Mn–Mn pairs at 2.56 Å and none at 5.16 Å", "energy_meV_per_magnetic_atom": -70}, {"order": "parallel spins", "energy_meV_per_magnetic_atom": 0}]}, "structure": {"cell": {"a": 8.482, "c": 12.52}, "sites": [["Y", "6c", 0, 0, 0.3465], ["Mn", "6c", 0, 0, 0.0972], ["Cu", "9d", 0.5, 0, 0.5], ["Cu", "18f", 0.2969, 0, 0], ["Cu", "18h", 0.1663, 0.8337, 0.4875]], "relaxed_in": "r²SCAN", "starting_structure": "a calculated one from the Alexandria database"}, "ground_state": {"method": "r²SCAN", "program": "dft", "energy_above_hull_meV_per_atom": 16}, "notes_on_the_results": {"notes": ["By their coarse meshes of k-points, the list's energies can be several meV off.", "Spins are opposed in all of the Mn–Mn pairs at 2.43 Å. The spins form alternating (012) layers, 1.9 to 2.9 Å apart.", "This is the lowest state found from eight collinear starts. The list's distances and energies, per Mn, are from rougher runs with fewer k-points, on the structure relaxed from parallel spins. With the two compared states relaxed and with the full k-points, this state lies 166 meV per Mn below parallel spins. The list leaves out further states, from −30 up."]}}